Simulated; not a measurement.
{"formula": "LaTa7O19", "space_group": "P-6c2", "property": "Seebeck coefficient against doping and temperature", "of": {"carriers": "holes"}, "method": {"name": "Boltzmann equation at a constant relaxation time, on HSE06's bands with spin–orbit coupling, as our own script fitted them to its levels and r²SCAN's", "program": "The DFT code and BoltzTraP2 26.3.1", "known_error": "In our only tests with gaps over 1 eV in r²SCAN, on three oxides and TiCoSb, whose gaps reach 2.2 eV, it fell short of all 14 measured coefficients, typically by a third."}, "notes": ["BoltzTraP2 interpolated the bands from 60 k-points that symmetry leaves distinct, and misses further points near the edges by about 3 meV.", "Each mass is that of one parabolic band with as many holes and the same conductivity or Seebeck coefficient.", "The values without an axis are for grains of all orientations side by side.", "While one sign of carrier conducts, the coefficient depends on how the relaxation time changes with energy, and not on its length. The second set of values has scattering in proportion to the density of states, which in doped crystals missed measurements by more, nearly always falling short, and sometimes had the wrong sign.", "Doping only moves the Fermi level in the static crystal's bands, which is crude at 10²¹ per cm³. Phonon drag and polarons are left out, and whether the crystal can be so doped or so heated isn't calculated.", "The remaining notes are on the crystal's structure and ground state.", "In a wide-gap oxide of Ti, V, Nb, Ta, Mo or W, the gap in r²SCAN is typically 0 to 15% below the measured edge of absorption, by our tests.", "With spin–orbit coupling a gap in r²SCAN is usually too narrow, so it needn't be nearer the real one than the gap without."], "caution": "Some of these results are doubtful; see the notes after them.", "structure": {"cell": {"a": 6.243, "c": 20.029}, "sites": [["La", "2a", 0, 0, 0], ["Ta", "2c", "1/3", "2/3", 0], ["Ta", "12l", 0.0265, 0.3351, 0.1563], ["O", "4g", 0, 0, 0.1327], ["O", "4h", "1/3", "2/3", 0.1681], ["O", "6k", 0.0425, 0.2905, 0.25], ["O", "12l", 0.0977, 0.3888, 0.0575], ["O", "12l", 0.4206, 0.0877, 0.6538]], "relaxed_in": "r²SCAN", "starting_structure": "a calculated one from the Materials Project"}, "values": {"net_doping_per_cm3": [1e+18, 1e+19, 1e+20, 1e+21], "seebeck_coefficient_microvolt_per_K": {"300 K": [676, 479, 289, 127], "600 K": [789, 591, 394, 206], "900 K": [851, 653, 455, 263]}, "seebeck_coefficient_with_scattering_by_density_of_states_microvolt_per_K": {"300 K": [551, 353, 162, 18], "600 K": [691, 493, 297, 124], "900 K": [769, 571, 374, 191]}, "seebeck_coefficient_by_axis_microvolt_per_K": {"a": {"300 K": [661, 463, 274, 119], "600 K": [796, 597, 401, 219], "900 K": [865, 667, 469, 279]}, "c": {"300 K": [735, 537, 341, 146], "600 K": [769, 571, 372, 167], "900 K": [797, 598, 400, 199]}}, "conductivity_over_relaxation_time_1e18_per_ohm_m_s": {"300 K": [0.0057, 0.057, 0.52, 3.5], "600 K": [0.0029, 0.029, 0.28, 2.5], "900 K": [0.0023, 0.023, 0.23, 2.2]}, "conductivity_over_relaxation_time_by_axis_1e18_per_ohm_m_s": {"a": {"300 K": [0.0068, 0.067, 0.61, 3.7], "600 K": [0.0033, 0.033, 0.32, 2.8], "900 K": [0.0028, 0.028, 0.28, 2.6]}, "c": {"300 K": [0.0035, 0.035, 0.35, 3.1], "600 K": [0.0021, 0.021, 0.21, 1.8], "900 K": [0.0014, 0.014, 0.14, 1.2]}}, "fermi_level_below_the_valence_band_top_eV": {"300 K": [-0.14, -0.08, -0.02, 0.05], "600 K": [-0.36, -0.24, -0.12, 0.01], "900 K": [-0.59, -0.42, -0.24, -0.05]}, "conductivity_mass_in_electron_masses": {"300 K": [4.9, 5.0, 5.4, 8.0], "600 K": [9.8, 9.8, 10, 11], "900 K": [12, 12, 12, 13]}, "seebeck_mass_in_electron_masses": {"300 K": [4.1, 4.1, 4.3, 4.9], "600 K": [4.9, 4.9, 5.0, 5.1], "900 K": [5.3, 5.3, 5.3, 5.4]}, "highest_power_factor_over_relaxation_time_1e10_W_per_m_K2_s": {"300 K": 6.2, "600 K": 10, "900 K": 15}, "doping_at_that_power_factor_per_cm3": {"300 K": 5e+20, "600 K": 1e+21, "900 K": 1e+21}, "seebeck_coefficient_at_that_power_factor_microvolt_per_K": {"300 K": 170, "600 K": 206, "900 K": 263}, "gap_of_these_bands_eV": 4.59}, "ground_state": {"method": "r²SCAN", "program": "dft", "energy_above_hull_meV_per_atom": 0, "magnetic_order": "none"}, "notes_on_the_results": {"notes": ["The bands are r²SCAN's, corrected by a fit to HSE06's own levels at 33 k-points. Near the edges the fit misses a point that is left out of it by about 4 meV, on average.", "The bands have a gap of 4.59 eV, against a gap of 3.57 eV in r²SCAN with spin–orbit coupling. HSE06 places f bands only roughly, so these results would be unreliable if the narrow f bands of La lay near a band edge, which this calculation doesn't tell.", "Within 0.3 eV of their top, the valence bands have maxima at Γ (one valley), at A (one valley, 0.01 eV lower), at K (2 valleys, 0.04 eV lower), at Γ (one valley, 0.07 eV lower) and further off at other points. Near the valence band's top the fit misses one of HSE06's own levels by 25 meV, so a valley there may be only the fit's, and the holes' masses and coefficients may be well off. Valleys with a barrier of under 15 meV between them count as one.", "In so long a cell, one of the valleys that are listed at Γ and A may be only another's fold along c.", "The highest power factor is sought among the dopings of 10¹⁷ to 10²¹ per cm³ that give the coefficient the carriers' own sign, and leave the Fermi level within 0.5 eV of the gap. At 600 and 900 K it is still rising at one of those limits.", "The remaining notes are on the crystal's structure and ground state.", "The ground state's band edges weren't searched for again with spin–orbit coupling, so its gap with that may be too wide."]}, "run_times": {"this_property": ["r²SCAN+SOC single point with band energies, 6 runs (54 atoms, 32 k-points): from 57 s (bands at 4 k-points) to 3.4 min (bands at 30 k-points) on 16 vCPUs, summing to 11 min.", "Gaussian-process model of a hybrid's correction to the bands, 3 runs: 1 to 2 s each on 4 vCPUs (Intel Xeon), summing to 5 s.", "HSE06+SOC single point with band energies, 5 runs (54 atoms, 9 k-points, bands at 6 k-points, light settings): 34 to 55 min each on 8 vCPUs (AMD EPYC), summing to 3.6 h.", "BoltzTraP2, band interpolation and Boltzmann transport (54 atoms, 80 bands, 60 irreducible k-points): 9 s on 4 vCPUs (Intel Xeon).", "BoltzTraP2, band interpolation and search for valleys (54 atoms, 80 bands, 60 irreducible k-points): 2 s on 4 vCPUs (Intel Xeon).", "Together these used 32 vCPU-hours."]}}